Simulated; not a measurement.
{"formula": "K2Si2O5", "space_group": "Cc", "property": "relaxed structure and ground state", "method": {"name": "SCAN", "program": "VASP 6.6.1", "in_general": "The crystal is relaxed with density functional theory in VASP, a plane-wave PAW code, using SCAN, a meta-GGA functional, with spin. DFT starts from a learned potential's guess (PET-MAD or PET-OMat) where that lies near the starting structure, and from the starting structure too where the guess goes far. A few collinear magnetic orders are tried wherever a moment survives, and the relaxation keeps the starting symmetry unless such an order lowers it. All this is at 0 K, for perfectly ordered crystals, without zero-point energy, spin–orbit coupling, a Hubbard U or long-range dispersion forces. VASP gives the energies, forces and stresses, and our own optimiser moves the atoms and the cell, with the stress corrected for the finite cutoff."}, "values": {"volume_Å3_per_atom": 15.13, "density_g_per_cm3": 2.61, "formation_energy_eV_per_atom": -2.757, "band_gap_eV": 5.08, "least_direct_gap_eV": 5.08, "magnetic_order": "none"}, "structure": {"cell": {"a": 16.341, "b": 11.231, "c": 9.917, "beta": 116.1}, "sites": [["K", "4a", 0, 0.0144, 0], ["K", "4a", 0.0191, 0.2385, 0.7632], ["K", "4a", 0.0585, 0.4768, 0.9475], ["K", "4a", 0.1564, 0.2247, 0.6032], ["K", "4a", 0.3077, 0.2331, -0.0009], ["K", "4a", 0.3608, 0.242, 0.4106], ["Si", "4a", 0.1033, 0.2702, 0.2171], ["Si", "4a", 0.1979, 0.025, 0.3574], ["Si", "4a", 0.2188, 0.485, 0.8042], ["Si", "4a", 0.3256, 0.0174, 0.7029], ["Si", "4a", 0.3403, 0.4822, 0.6454], ["Si", "4a", 0.4438, 0.2516, 0.8037], ["O", "4a", 0.0387, 0.2994, 0.3031], ["O", "4a", 0.0458, 0.2423, 0.0465], ["O", "4a", 0.1168, 0.0597, 0.7652], ["O", "4a", 0.1577, 0.3834, 0.82], ["O", "4a", 0.1668, 0.3886, 0.242], ["O", "4a", 0.1771, 0.1687, 0.3229], ["O", "4a", 0.2334, 0.0136, 0.5408], ["O", "4a", 0.2538, 0.44, 0.6786], ["O", "4a", 0.2889, 0.0064, 0.8329], ["O", "4a", 0.3077, 0.4824, 0.4626], ["O", "4a", 0.3617, 0.1558, 0.7118], ["O", "4a", 0.3803, 0.3961, 0.223], ["O", "4a", 0.3976, 0.0824, 0.2267], ["O", "4a", 0.414, 0.3711, 0.6968], ["O", "4a", 0.4617, 0.2747, 0.9701]], "relaxed_in": "SCAN", "starting_structure": "a measured one from the Crystallography Open Database", "before_relaxation": {"space_group": "Cc", "cell": {"a": 16.322, "b": 11.243, "c": 9.919, "beta": 115.97}, "sites": [["K", "4a", 0, 0.0149, 0], ["K", "4a", 0.0161, 0.2396, 0.7638], ["K", "4a", 0.0547, 0.4792, 0.95], ["K", "4a", 0.1553, 0.2254, 0.6055], ["K", "4a", 0.3037, 0.2333, 0.0013], ["K", "4a", 0.3578, 0.2432, 0.4129], ["Si", "4a", 0.1009, 0.27, 0.2184], ["Si", "4a", 0.1951, 0.0246, 0.3571], ["Si", "4a", 0.2157, 0.486, 0.8062], ["Si", "4a", 0.3231, 0.0186, 0.7031], ["Si", "4a", 0.3374, 0.4822, 0.6475], ["Si", "4a", 0.4413, 0.2522, 0.8048], ["O", "4a", 0.0373, 0.2969, 0.3052], ["O", "4a", 0.0428, 0.2431, 0.0485], ["O", "4a", 0.1147, 0.0592, 0.7687], ["O", "4a", 0.1551, 0.384, 0.8209], ["O", "4a", 0.1637, 0.3885, 0.2445], ["O", "4a", 0.1739, 0.1672, 0.3204], ["O", "4a", 0.2318, 0.0157, 0.5409], ["O", "4a", 0.2513, 0.4411, 0.6821], ["O", "4a", 0.2847, 0.0087, 0.8315], ["O", "4a", 0.3049, 0.4824, 0.4651], ["O", "4a", 0.3608, 0.1557, 0.713], ["O", "4a", 0.3781, 0.3965, 0.2247], ["O", "4a", 0.3949, 0.0816, 0.2278], ["O", "4a", 0.411, 0.3718, 0.6987], ["O", "4a", 0.4587, 0.2742, 0.9705]]}}, "measured": ["Measured at 150 K: a = 16.322 Å, b = 11.243 Å, c = 9.919 Å and β = 115.97° (Acta Crystallographica B, 1998; COD 2003026). The relaxed volume is 0.1% smaller. In the measured cell, the relaxed fractional coordinates put every atom within 0.05 Å of its measured place."], "notes_on_the_results": {"notes": ["Relaxed K₂Si₂O₅: space group Cc, 54 atoms in the primitive cell, 15.13 Å³ per atom, 2.61 g/cm³", "Neighbours: K1 has 7 O at 2.61 to 3.14 Å [3 more O at 3.64 to 3.67 Å]. K2 has 6 O at 2.56 to 2.74 Å [KO₆ octahedron, angles 83 to 101°]. K3 has 6 O at 2.66 to 3.14 Å and 1 K at 3.14 Å [3 more O at 3.57 to 3.67 Å]. K4 has 8 O at 2.71 to 3.14 Å [1 more O at 3.40 Å]. K5 has 7 O at 2.68 to 3.22 Å [2 more O at 3.44 to 3.54 Å]. K6 has 9 O at 2.66 to 3.30 Å [1 more O at 3.72 Å]. Si1, Si2, Si3, Si4, Si5 and Si6 have 4 O at 1.56 to 1.66 Å [SiO₄ tetrahedron, angles 100 to 118°]. O1, O6, O7, O8, O9 and O11 have 2 Si at 1.65 to 1.66 Å (132 to 146° apart) and 2 K at 2.81 to 3.14 Å. O2, O4, O12, O13 and O15 have 1 Si at 1.56 to 1.57 Å and 4 K at 2.61 to 2.86 Å. O3 has 1 Si at 1.56 Å and 3 K (1 at 2.56, 1 at 2.61 and 1 at 2.71 Å). O5 has 2 Si at 1.63 and 1.64 Å (163° apart) and 2 K at 2.85 and 3.30 Å. O10 and O14 have 2 Si at 1.64 to 1.65 Å (141 to 142° apart) and 3 K at 2.95 to 3.22 Å. The shortest Si–Si distance is 3.03 Å and K–Si 3.35 Å.", "Formation energy: −2.757 eV per atom, from bcc K (space group Im-3m), Si (space group Fd-3m) and O₂ molecules.", "Magnetism: no moments survive from a start with parallel spins.", "Band gap (SCAN): 5.08 eV, direct, at Γ."]}, "run_times": {"this_calculation": ["The learned potential PET-MAD, first guess at the structure, which DFT may not use (54 atoms): 21 s on 4 vCPUs (AMD EPYC).", "VASP, SCAN single point, 2 runs (54 atoms): 7.3 min (9 k-points, spin-polarised, light settings) and 9.4 min (24 k-points) on 16 vCPUs (Intel Xeon).", "The learned potential PET-OMat, finite-difference Hessian to precondition DFT's relaxation (54 atoms): 22 s on 4 vCPUs (Intel Xeon).", "VASP, SCAN relaxation (54 atoms, 9 k-points, 24 steps): 96 min on 16 vCPUs (AMD EPYC).", "VASP, SCAN single point with band energies (54 atoms, 12 k-points, bands at 58 k-points): 48 min on 16 vCPUs (Intel Xeon).", "Together these used 43 vCPU-hours."]}}